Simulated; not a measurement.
{"formula": "ZnGa2Te4", "space_group": "I-4", "property": "band gap under pressure", "method": {"name": "r²SCAN+rVV10, from cells of slightly less and more volume with the shape and atoms relaxed, at 0 K", "program": "dft", "known_error": "In our tests of r²SCAN on nine mostly stiff crystals without moments, the gap's dE/d ln V was on average 1.0 eV from the measured one and its dE/dP 7 meV per GPa, though a soft crystal's error per GPa can be many times that."}, "notes": ["The slopes leave out spin–orbit coupling, which can change them.", "The remaining notes are on the crystal's structure and ground state.", "The gap in r²SCAN+rVV10 is typically 20 to 30% too narrow, by our tests.", "With spin–orbit coupling a gap in r²SCAN+rVV10 is usually too narrow, so it needn't be nearer the real one than the gap without."], "caution": "Some of these results are doubtful; see the notes after them.", "values": {"gap_slope_with_pressure_meV_per_GPa": -88.6, "gap_slope_with_log_volume_eV": 3.3, "least_direct_gap_slope_with_log_volume_eV": null, "hydrostatic_bulk_modulus_GPa": 37.3}, "measured": ["Measured on ZnGa2Te4 (alloy, I-42m): bulk modulus 39.8 GPa (295 K, diamond-anvil X-ray diffraction to 12.1 GPa)."], "structure": {"cell": {"a": 5.971, "c": 11.811}, "sites": [["Zn", "2a", 0, 0, 0], ["Ga", "2b", 0, 0, 0.5], ["Ga", "2c", 0, 0.5, 0.25], ["Te", "8g", 0.2327, 0.2645, 0.6335]], "relaxed_in": "r²SCAN+rVV10", "starting_structure": "a calculated one from the Materials Project"}, "ground_state": {"method": "r²SCAN+rVV10", "program": "dft", "energy_above_hull_meV_per_atom": 0, "band_gap_eV": 1.38, "band_gap_with_spin_orbit_eV": 1.11, "magnetic_order": "none"}, "notes_on_the_results": {"notes": ["With 2% less and more volume (steps of 0.02 in ln V), and the shape and atoms relaxed, the pressure changes by +0.78 and −0.71 GPa, which is a bulk modulus of 37.3 GPa. Each 1% of volume changes a by 0.36% and c by 0.28%.", "The r²SCAN+rVV10 gap changes by −69 meV when squeezed and by +63 meV when stretched, so dE/d ln V is 3.30 eV and dE/dP is −88.6 meV per GPa.", "The least direct gap changes by +21 meV when squeezed and by −44 meV when stretched. Those make no single slope. The squeezed side alone gives a dE/d ln V of −1.04 eV and the stretched side −2.19, and neither counts as a result."]}, "run_times": {"this_property": ["r²SCAN+rVV10 relaxation in a fixed cell, 5 runs (7 atoms, 200 k-points): from 6 s (1 step) to 11 s (3 steps) on 16 vCPUs (AMD EPYC), summing to 43 s.", "r²SCAN+rVV10 single point with band energies, 3 runs (7 atoms, 4×4×4 k-mesh, bands at 44 k-points): 15 to 16 s each on 4 vCPUs (AMD EPYC), summing to 46 s.", "Together these used 15 vCPU-minutes."]}}